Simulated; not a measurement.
{"formula": "Na2In2Te3S", "space_group": "C2", "property": "band gap", "method": {"name": "HSE06, without phonons or spin–orbit coupling, but for the values that name the coupling", "program": "dft", "known_error": "In our tests on 150 semiconductors to which it gave 1 to 4 eV, HSE06 missed the measured gap by 0.3 eV on average, and was up to about 1 eV too narrow in ionic ones."}, "notes": ["The change that spin–orbit coupling makes to the gap is from HSE06 made self-consistent with it.", "In our tests on 16 gaps under 4 eV, HSE06 with the coupling was 0.2 eV narrower than measured on average, and it can be 1 eV narrower in an ionic crystal."], "structure": {"cell": {"a": 12.537, "b": 7.181, "c": 7.009, "beta": 121.15}, "sites": [["Na", "4c", 0.0986, 0, 0.8288], ["In", "4c", 0.1209, 0.4598, 0.3833], ["Te", "2a", 0, 0.6796, 0], ["Te", "4c", 0.2485, 0.714, 0.7278], ["S", "2b", 0, 0.2664, 0.5]], "relaxed_in": "r²SCAN+rVV10", "starting_structure": "a calculated one from the Open Quantum Materials Database"}, "values": {"band_gap_eV": 2.24, "gap_type": "direct", "valence_top_at": "Γ", "conduction_bottom_at": "Γ", "least_direct_gap_eV": 2.24, "band_gap_with_spin_orbit_eV": 2.09, "least_direct_gap_with_spin_orbit_eV": 2.09}, "ground_state": {"method": "r²SCAN+rVV10", "program": "dft", "energy_above_hull_meV_per_atom": 39, "band_gap_eV": 1.86, "band_gap_with_spin_orbit_eV": 1.75, "magnetic_order": "none"}, "run_times": {"this_property": ["HSE06 single point with band energies, 2 runs (8 atoms): 7 s (16 k-points, bands at 1 k-point) and 27 s (48 k-points, bands at 3 k-points) on 16 vCPUs (AMD EPYC).", "HSE06+SOC single point with band energies (8 atoms, 16 k-points, bands at 1 k-point): 76 s on 16 vCPUs (Intel Xeon).", "Together these used 29 vCPU-minutes."]}}